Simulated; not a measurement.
{"formula": "Li3NbO4", "space_group": "P2/c", "property": "elastic stiffness", "method": {"name": "r²SCAN, from the stresses under strains of about 1% with the atoms relaxed, at 0 K", "program": "dft", "known_error": "In our tests of r²SCAN on semiconductors and insulators without moments, the bulk modulus was typically 6% from the measured one (167 crystals), and the shear modulus 4%, mostly too high (57)."}, "notes": ["The constants are the independent ones, in Voigt's notation, with x along a and y in the plane of a and b.", "The first three moduli are a polycrystal's, as Hill's means of Reuss's and Voigt's bounds, and they give the sound speeds and the Debye temperature. The hydrostatic bulk modulus is a single crystal's, in the limit of zero pressure. The minimum conductivity is Cahill's estimate of what vibrations alone would carry in the same solid fully disordered, at high temperature, and isn't the crystal's.", "An elastically stable crystal can still have unstable vibrations.", "The remaining notes are on the crystal's structure and ground state.", "In a wide-gap oxide of Ti, V, Nb, Ta, Mo or W, the gap in r²SCAN is typically 0 to 15% below the measured edge of absorption, by our tests."], "structure": {"cell": {"a": 5.11, "b": 6.009, "c": 5.109, "beta": 108.78}, "sites": [["Li", "2e", 0, 0.0884, 0.25], ["Li", "2e", 0, 0.6283, 0.25], ["Li", "2f", 0.5, 0.8713, 0.25], ["Nb", "2f", 0.5, 0.3416, 0.25], ["O", "4g", 0.257, 0.136, 0.0172], ["O", "4g", 0.2749, 0.3901, 0.4976]], "relaxed_in": "r²SCAN", "starting_structure": "a calculated one from the Open Quantum Materials Database"}, "values": {"bulk_modulus_GPa": 99.7, "shear_modulus_GPa": 59.0, "young_modulus_GPa": 148, "poisson_ratio": 0.25, "elastically_stable": true, "elastic_constants_GPa": {"C11": 176, "C12": 53.4, "C13": 37.5, "C22": 194, "C23": 46.8, "C33": 262, "C44": 55.0, "C55": 55.0, "C66": 63.6, "C15": 27.3, "C25": -31.5, "C35": -15.4, "C46": -28.7}, "density_g_per_cm3": 3.97, "hydrostatic_bulk_modulus_GPa": 98.6, "bulk_modulus_bounds_GPa": [98.6, 101], "shear_modulus_bounds_GPa": [50.4, 67.7], "universal_anisotropy_index": 1.7, "bulk_over_shear_modulus": 1.69, "young_moduli_along_x_y_z_GPa": [132, 145, 243], "linear_compressibilities_along_x_y_z_per_TPa": [3.89, 3.59, 2.67], "longitudinal_sound_speed_km_per_s": 6.7, "transverse_sound_speed_km_per_s": 3.85, "mean_sound_speed_km_per_s": 4.28, "debye_temperature_K": 606, "minimum_lattice_thermal_conductivity_W_per_m_K": 1.8}, "ground_state": {"method": "r²SCAN", "program": "dft", "energy_above_hull_meV_per_atom": 6, "magnetic_order": "none"}, "notes_on_the_results": {"notes": ["The remaining notes are on the crystal's structure and ground state.", "The crystal lies 6 meV per atom above another structure of this formula, a measured one (COD 2009724) in space group I-43m."]}, "run_times": {"this_property": ["r²SCAN relaxation in a fixed cell for the elastic constants, 9 runs (16 atoms, 128 k-points): from 6 s (2 steps) to 17 s (6 steps) on 16 vCPUs (AMD EPYC), summing to 1.8 min."]}}